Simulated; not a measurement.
{"formula": "MgZn2O3", "space_group": "Imm2", "property": "electric field gradients and quadrupole couplings", "method": {"name": "r²SCAN", "program": "dft", "known_error": "In our tests on 74 crystals, 83 quadrupole couplings of various elements lay typically 10% from the measured ones, and within 25% four times in five, though small ones can be far off."}, "notes": ["The gradients are for atoms at rest. Vzz is the tensor's principal value of largest size. A coupling is the size of eQVzz/h, for the isotope's tabulated quadrupole moment Q (Stone, IAEA, INDC(NDS)-0833, 2021). A site's number counts its element's sites in the structure's order.", "The remaining notes are on the crystal's structure and ground state.", "The gap of an oxide of Zn, Cd, In or tetravalent Sn in r²SCAN is often half the real one."], "caution": "Some of these results are doubtful; see the notes after them.", "structure": {"cell": {"a": 3.231, "b": 9.661, "c": 4.536}, "sites": [["Mg", "2a", 0, 0, 0], ["Zn", "4d", 0, 0.3334, 0.0038], ["O", "2b", 0, 0.5, 0.2558], ["O", "4d", 0, 0.1656, 0.252]], "relaxed_in": "r²SCAN", "starting_structure": "a calculated one from the Alexandria database"}, "values": {"sites": {"Mg": {"Vzz_1e21_V_per_m2": -0.21, "asymmetry": 0.55, "isotope": "25Mg", "quadrupole_coupling_size_MHz": 0.993, "highest_NQR_line_MHz": 0.283}, "Zn": {"Vzz_1e21_V_per_m2": -0.24, "asymmetry": 0.22, "Vzz_axis": "along b", "isotope": "67Zn", "quadrupole_coupling_size_MHz": 0.704, "highest_NQR_line_MHz": 0.209}, "O1": {"Vzz_1e21_V_per_m2": -3.61, "asymmetry": 0.92, "isotope": "17O", "quadrupole_coupling_size_MHz": 2.24, "highest_NQR_line_MHz": 0.599}, "O2": {"Vzz_1e21_V_per_m2": -3.42, "asymmetry": 0.05, "isotope": "17O", "quadrupole_coupling_size_MHz": 2.12, "highest_NQR_line_MHz": 0.634}}}, "ground_state": {"method": "r²SCAN", "program": "dft", "energy_above_hull_meV_per_atom": 47, "magnetic_order": "none"}, "notes_on_the_results": {"notes": ["Where the asymmetry is near 1, Vzz's sign and axis say little."]}, "run_times": {"this_property": ["r²SCAN single point with electric field gradients (6 atoms, 540 k-points): 9 s on 4 vCPUs (AMD EPYC)."]}}